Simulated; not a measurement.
{"formula": "ZnRuSbO6", "space_group": "P4_2nm", "property": "infrared spectrum", "method": {"name": "r²SCAN, from the harmonic vibrations at Γ and the Born charges, with those charges from Berry phases, and with the electronic permittivity in HSE06", "program": "dft", "known_error": "In our tests of r²SCAN on 200 measured infrared and Raman lines of 41 crystals, half of the frequencies were within 1.6% and nine in ten within 7%, soft ones worst, but no intensity was compared with a measurement; none of those tests was on a magnet."}, "notes": ["In our tests HSE06's electronic permittivity was 5% below the measured one in MnO, and 7 to 25% below PBEsol+U's in four oxides.", "By symmetry, the optical modes are 3B1 + 9B2, seen in Raman spectra alone; 8A1 + 14E, seen in both Raman and infrared spectra; and 3A2, seen in neither.", "Only a few kinds of bond are examined in naming a mode's motion, so it may also stretch others.", "The lines are at their harmonic, transverse frequencies. Stability away from Γ wasn't calculated. Intensities are areas, averaged over directions and for a mole of the formula as it's written. A relative one has the largest as 100, and is null where symmetry forbids the line. Brackets give the direction of the field that is absorbed. Only the main shares of the kinetic energy are given.", "The values leave out spin–orbit coupling.", "The remaining notes are on the crystal's structure and ground state.", "The magnetic orders were compared without spin–orbit coupling, which is strong on Ru, and can change which is lowest.", "r²SCAN can choose the wrong magnetic order, or give one to a crystal that really has none."], "caution": "The crystal's structure or ground state is in some doubt; see the notes after the results.", "structure": {"cell": {"a": 4.646, "c": 9.203}, "sites": [["Zn", "2a", 0, 0, 0], ["Ru", "2a", 0, 0, 0.3325], ["Sb", "2a", 0, 0, 0.6696], ["O", "4c", 0.1876, 0.1876, 0.4984], ["O", "4c", 0.1974, 0.1974, 0.176], ["O", "4c", 0.202, 0.202, 0.829]], "relaxed_in": "r²SCAN", "starting_structure": "a calculated one from the Alexandria database"}, "values": {"infrared_active_lines": 22, "strongest_line_cm-1": 421, "its_intensity_km_per_mol": 3602, "total_intensity_km_per_mol": 12344, "highest_polar_longitudinal_frequency_cm-1": 792, "lines": [{"frequency_cm-1": 93, "symmetry": "B1", "relative_intensity": null, "raman_active": true, "kinetic_energy": "O 100%"}, {"frequency_cm-1": 102, "symmetry": "E (⊥ c)", "relative_intensity": 0, "raman_active": true, "kinetic_energy": "Sb 56%, Ru 29%"}, {"frequency_cm-1": 115, "symmetry": "E (⊥ c)", "relative_intensity": 0, "raman_active": true, "kinetic_energy": "Zn 81%"}, {"frequency_cm-1": 161, "symmetry": "B2", "relative_intensity": null, "raman_active": true, "kinetic_energy": "Zn 44%, Sb 33%, Ru 16%"}, {"frequency_cm-1": 173, "symmetry": "A2", "relative_intensity": null, "raman_active": false, "kinetic_energy": "O 100%"}, {"frequency_cm-1": 174, "symmetry": "E (⊥ c)", "relative_intensity": 6, "raman_active": true, "kinetic_energy": "Zn 80%"}, {"frequency_cm-1": 221, "symmetry": "E (⊥ c)", "relative_intensity": 15, "raman_active": true, "kinetic_energy": "O 50%, Sb 36%"}, {"frequency_cm-1": 248, "symmetry": "A1 (∥ c)", "relative_intensity": 3, "raman_active": true, "kinetic_energy": "Zn 82%"}, {"frequency_cm-1": 253, "symmetry": "A2", "relative_intensity": null, "raman_active": false, "kinetic_energy": "O 100%"}, {"frequency_cm-1": 253, "symmetry": "B2", "relative_intensity": null, "raman_active": true, "kinetic_energy": "Sb 51%, O 18%, Zn 17%"}, {"frequency_cm-1": 258, "symmetry": "E (⊥ c)", "relative_intensity": 2, "raman_active": true, "kinetic_energy": "Sb 31%, O 29%, Ru 26%"}, {"frequency_cm-1": 259, "symmetry": "B2", "relative_intensity": null, "raman_active": true, "kinetic_energy": "Ru 50%, Zn 33%, O 15%"}, {"frequency_cm-1": 274, "symmetry": "E (⊥ c)", "relative_intensity": 1, "raman_active": true, "kinetic_energy": "O 87%"}, {"frequency_cm-1": 285, "symmetry": "E (⊥ c)", "relative_intensity": 20, "raman_active": true, "kinetic_energy": "O 79%, Ru 19%"}, {"frequency_cm-1": 308, "symmetry": "B1", "relative_intensity": null, "raman_active": true, "kinetic_energy": "O 100%"}, {"frequency_cm-1": 315, "symmetry": "A1 (∥ c)", "relative_intensity": 5, "raman_active": true, "kinetic_energy": "Sb 50%, Ru 40%"}, {"frequency_cm-1": 318, "symmetry": "E (⊥ c)", "relative_intensity": 32, "raman_active": true, "kinetic_energy": "Ru 48%, O 45%"}, {"frequency_cm-1": 372, "symmetry": "B1", "relative_intensity": null, "raman_active": true, "kinetic_energy": "O 100%"}, {"frequency_cm-1": 385, "symmetry": "A2", "relative_intensity": null, "raman_active": false, "kinetic_energy": "O 100%"}, {"frequency_cm-1": 419, "symmetry": "E (⊥ c)", "relative_intensity": 0, "raman_active": true, "kinetic_energy": "O 90%"}, {"frequency_cm-1": 421, "symmetry": "A1 (∥ c)", "relative_intensity": 100, "raman_active": true, "kinetic_energy": "O 69%, Ru 29%", "motion": "stretches Ru–O"}, {"frequency_cm-1": 469, "symmetry": "E (⊥ c)", "relative_intensity": 15, "raman_active": true, "kinetic_energy": "O 90%"}, {"frequency_cm-1": 487, "symmetry": "E (⊥ c)", "relative_intensity": 39, "raman_active": true, "kinetic_energy": "O 97%", "motion": "stretches Ru–O and Sb–O"}, {"frequency_cm-1": 501, "symmetry": "B2", "relative_intensity": null, "raman_active": true, "kinetic_energy": "O 96%"}, {"frequency_cm-1": 516, "symmetry": "A1 (∥ c)", "relative_intensity": 5, "raman_active": true, "kinetic_energy": "O 95%"}, {"frequency_cm-1": 543, "symmetry": "B2", "relative_intensity": null, "raman_active": true, "kinetic_energy": "O 90%"}, {"frequency_cm-1": 554, "symmetry": "E (⊥ c)", "relative_intensity": 24, "raman_active": true, "kinetic_energy": "O 96%", "motion": "stretches Sb–O"}, {"frequency_cm-1": 557, "symmetry": "A1 (∥ c)", "relative_intensity": 7, "raman_active": true, "kinetic_energy": "O 99%"}, {"frequency_cm-1": 561, "symmetry": "E (⊥ c)", "relative_intensity": 12, "raman_active": true, "kinetic_energy": "O 91%"}, {"frequency_cm-1": 621, "symmetry": "E (⊥ c)", "relative_intensity": 51, "raman_active": true, "kinetic_energy": "O 95%", "motion": "stretches Sb–O and Ru–O"}, {"frequency_cm-1": 629, "symmetry": "B2", "relative_intensity": null, "raman_active": true, "kinetic_energy": "O 98%", "motion": "stretches Ru–O and Sb–O"}, {"frequency_cm-1": 635, "symmetry": "A1 (∥ c)", "relative_intensity": 0, "raman_active": true, "kinetic_energy": "O 100%", "motion": "stretches Ru–O and Sb–O"}, {"frequency_cm-1": 654, "symmetry": "B2", "relative_intensity": null, "raman_active": true, "kinetic_energy": "O 88%", "motion": "stretches Ru–O and Sb–O"}, {"frequency_cm-1": 681, "symmetry": "A1 (∥ c)", "relative_intensity": 0, "raman_active": true, "kinetic_energy": "O 98%", "motion": "stretches Sb–O"}, {"frequency_cm-1": 686, "symmetry": "B2", "relative_intensity": null, "raman_active": true, "kinetic_energy": "O 91%"}, {"frequency_cm-1": 767, "symmetry": "A1 (∥ c)", "relative_intensity": 4, "raman_active": true, "kinetic_energy": "O 100%", "motion": "stretches Ru–O and Sb–O"}, {"frequency_cm-1": 785, "symmetry": "B2", "relative_intensity": null, "raman_active": true, "kinetic_energy": "O 97%", "motion": "stretches Ru–O and Sb–O"}]}, "ground_state": {"method": "r²SCAN", "program": "dft", "energy_above_hull_meV_per_atom": 37, "magnetic_order": "antiferromagnetic"}, "notes_on_the_results": {"notes": ["The Born charges, as means over directions and each element's atoms, are 2.67 for Zn, 6.66 for Ru, 5.88 for Sb and −2.53 for O. A line's dipole needn't follow from the mean Born charges, since their principal values run from −5.02 to −1.20 for O.", "The remaining notes are on the crystal's structure and ground state.", "Without a U, the gap in r²SCAN of a compound with moments on an open d shell can be several times too narrow."]}, "run_times": {"this_property": ["r²SCAN finite-difference Γ-point phonons with their ground state (36 atoms, 100 k-points, spin-polarised): 19 min on 16 vCPUs (AMD EPYC).", "r²SCAN single point with Berry-phase polarisation, 22 runs (36 atoms, 6×6×6 k-mesh, spin-polarised): 30 s to 6.0 min each on 16 vCPUs, summing to 69 min.", "HSE06 single point (36 atoms, 32 k-points, spin-polarised): 3.5 min on 16 vCPUs (Intel Xeon).", "HSE06 DFPT permittivity and Born charges with their ground state (36 atoms, 32 k-points, spin-polarised): 55 min on 32 vCPUs (Intel Xeon).", "Together these used 54 vCPU-hours."]}}